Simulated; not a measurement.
{"subject": "a clean grain boundary", "material": "Mo (bcc)", "boundary": "Σ3 (110) twist boundary", "method": "Plane-wave PAW DFT in our DFT code, at 0 K, without vibrations or spin–orbit coupling. The cell is a periodic bicrystal of 39 atoms, with two equivalent boundaries about 15 Å apart. r²SCAN relaxed its atoms (to 0.01 eV/Å, from a shaken start in place of the program's test for saddles) and its third vector, with the other two held at r²SCAN's bulk lattice. The boundary's energy is the bicrystal's excess over the perfect crystal, on the same k-points in the plane. The work of separation is the energy to part one boundary into two faces in the same repeat, so it has no plastic work and no larger reconstruction. The faces are as the cut leaves them, and may keep part of the boundary. r²SCAN relaxed the faces on a coarser mesh, and their energy is on the bicrystal's. The values in PBEsol and RPBE are single points on r²SCAN's structures, scaled evenly to each method's own bulk volume. The bicrystal's mesh has 156 k-points, a Gaussian smearing of 0.15 eV is extrapolated to none, and the smooth cutoff's middle is 450 eV in r²SCAN, 450 eV in PBEsol and 450 eV in RPBE. The search for lower electronic states was on for these energies.", "search": "Potentials only proposed the structures. 2,604 trials, many with annealing, varied the grains' slide and the boundary's number of atoms, in repeats of up to 4 coincidence cells. Most ran on the learned potential NEP89, and the learned potential PET-MAD ranked the best. The first two searches, which were independent, ended on the same energy. r²SCAN relaxed 3 candidates, and this is the lowest that ended soundly, or the simplest within 0.003 J/m² plus 0.7% of it. The cut is the weakest that the potential found among 15 flat and wavy ones.", "lab_check": "This sort missed its lab check, of clean boundaries in metals. The median of three of our higher-energy boundaries stood for a polycrystal. The energies were measured hot, and ours are at 0 K. Works of separation are unchecked.", "our_tests": "These are of samples from all our crystals. Of 62 boundaries searched again, about three times as long and from other seeds, 4 fell by 3 to 5% in energy and no other by over 1%. In 30, grains 1.7 times as thick changed the energy by 1.3% on average (at most 6.5%), and the excess volume by 0.03 Å (10% of its mean). Relaxing 13 again, with no symmetry and the program's own tolerances and test for saddles, left 12 within 0.5%, while one grain of the other transformed. On six, VASP's r²SCAN was within 3% of our DFT code's in the work of separation, and in the energy within 4%, or 0.003 J/m² for a twin of 0.02.", "geometry": {"disorientation_deg": 60.0, "lower_grain's_directions": {"x": "[1-12]", "y": "[1-1-1]"}, "r²SCAN_lattice_constants_A": [3.151, 3.151, 3.151], "in_series": ["twist on (110), at 70.5° (the twist angle)"]}, "boundary_energy_J_m2": {"r²SCAN": 0.673, "PBEsol": 0.621, "RPBE": 0.584}, "work_of_separation_J_m2": {"r²SCAN": 5.4, "PBEsol": 5.64, "RPBE": 4.7}, "agreement": "The methods agree on the sign of the boundary's energy, and span 13% of r²SCAN's value. The methods agree on the sign of the work of separation, and span 17% of r²SCAN's value.", "r²SCAN_form": {"about": "A bond joins atoms within 3.8 Å. An atom is disturbed if its nearest shells, of twelve or more atoms, lie, as a root mean square, over a tenth of the shortest bond from their places in either grain. A hole's radius is the distance from its middle to the nearest nucleus. Counts are for one boundary.", "excess_volume_A3_per_A2": 0.07, "repeat_in_coincidence_cells": 1, "repeat's_area_A2": 21.1, "the_boundary's_plane_is": "no mirror or glide plane", "disturbed_atoms_per_nm2": 28.5, "net_bonds_missing_per_nm2": 0.0, "bonds_cut_in_separation_per_nm2": 57.0, "shortest_distances_A": {"bicrystal": {"Mo–Mo": 2.7}, "bulk": {"Mo–Mo": 2.73}}, "roomiest_hole's_radius_A": {"bicrystal": 1.93, "bulk": 1.76}}, "r²SCAN_sites": {"about": "The 3 most disturbed of the boundary's unlike sites, and then the bulk's.", "columns": ["element", "height_over_the_boundary_A", "in_each_repeat", "bonds", "shortest_bond_A", "mean_bond_A", "voronoi_volume_A3", "bader_charge_e"], "rows": [["Mo", 1.11, 2, 14, 2.73, 2.93, 16.1, 0.0], ["Mo", 1.19, 2, 14, 2.7, 2.95, 15.8, -0.01], ["Mo", 1.18, 2, 14, 2.7, 2.96, 15.8, -0.02], ["Mo", "bulk", null, 14, 2.73, 2.91, 15.6, 0.0]]}, "r²SCAN_structure": {"about": "The relaxed bicrystal, in Cartesian Å. One boundary lies at z = 14.56, and the other at about -1.", "cell": [[7.718, 0.0, 0.0], [0.0, 2.729, 0.0], [-1.294, -1.03, 29.101]], "atoms": ["Mo 3.86 1.38 0.01", "Mo 6.44 2.29 0.08", "Mo 1.28 0.44 0.08", "Mo 5.14 0.45 2.27", "Mo 2.57 2.28 2.27", "Mo 0.00 1.36 2.29", "Mo 3.86 1.36 4.49", "Mo 1.29 0.45 4.50", "Mo 6.43 2.28 4.50", "Mo 5.14 0.45 6.73", "Mo 0.00 1.36 6.73", "Mo 2.58 2.27 6.73", "Mo 1.29 0.45 8.95", "Mo 6.43 2.28 8.96", "Mo 3.86 1.36 8.96", "Mo 0.00 1.37 11.17", "Mo 2.57 2.28 11.18", "Mo 5.14 0.45 11.18", "Mo 6.44 -0.44 13.37", "Mo 1.28 0.44 13.38", "Mo 3.86 1.35 13.44", "Mo 0.00 1.32 15.67", "Mo 5.14 -0.51 15.74", "Mo 2.58 0.38 15.74", "Mo 6.43 0.39 17.94", "Mo 1.28 -0.51 17.94", "Mo 3.86 1.30 17.95", "Mo -0.01 1.30 20.16", "Mo 2.57 0.39 20.16", "Mo 5.14 -0.51 20.16", "Mo 1.28 -0.52 22.39", "Mo 3.86 1.31 22.39", "Mo 6.43 0.39 22.40", "Mo 2.57 0.39 24.61", "Mo -0.01 1.30 24.62", "Mo 5.14 -0.52 24.62", "Mo 3.85 1.32 26.81", "Mo 1.29 -0.52 26.82", "Mo 6.43 0.38 26.88"]}, "run_times": ["search for the boundary's low forms, on the learned potential NEP89 (in LAMMPS) and the learned potential PET-MAD, 2 runs: 503 to 529 s each on 16 vCPUs (AMD EPYC).", "r²SCAN relaxation of the bulk, in our DFT code (1 atoms): 12 s on 16 vCPUs (AMD EPYC).", "r²SCAN relaxation of one form of the boundary, with single points of it and of the perfect crystal, in our DFT code, 3 runs (39 atoms): 133 to 188 s each on 16 vCPUs (AMD EPYC).", "search for the boundary's lowest vacancy and self-interstitial, on the search's potentials (156 atoms): 104 s on 16 vCPUs (AMD EPYC).", "r²SCAN relaxation of the boundary's supercell, in our DFT code, 2 runs (156 atoms): 66 to 83 s each on 16 vCPUs (AMD EPYC).", "search for the weakest cut, on the learned potential PET-MAD (39 atoms): 47 s on 16 vCPUs (AMD EPYC).", "r²SCAN relaxation and single point of the cleaved cell, in our DFT code (39 atoms): 351 s on 16 vCPUs (AMD EPYC).", "r²SCAN single points of the bicrystal and the perfect crystal, in our DFT code (39 atoms): 279 s on 16 vCPUs (AMD EPYC).", "PBEsol relaxation of the bulk, in our DFT code (1 atoms): 13 s on 16 vCPUs (AMD EPYC).", "PBEsol single points of the bicrystal and the perfect crystal, in our DFT code (39 atoms): 137 s on 16 vCPUs (AMD EPYC).", "PBEsol single point of the cleaved cell, in our DFT code (39 atoms): 167 s on 16 vCPUs (AMD EPYC).", "RPBE relaxation of the bulk, in our DFT code (1 atoms): 13 s on 16 vCPUs (AMD EPYC).", "RPBE single points of the bicrystal and the perfect crystal, in our DFT code (39 atoms): 150 s on 16 vCPUs (AMD EPYC).", "RPBE single point of the cleaved cell, in our DFT code (39 atoms): 154 s on 16 vCPUs (AMD EPYC)."]}